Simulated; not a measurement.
{"formula": "AgCr(PO4)2", "space_group": "P-1", "property": "relaxed structure and formation energy", "method": {"name": "r²SCAN+U (U = 1 eV on Cr)", "program": "dft", "known_error": "On oxides and halides with a U in our tests, it missed measured formation enthalpies by 0.03 eV per atom and volumes by 1% on average. Its competing phases and elements may have used one too. Put on one zero, their energies agreed within 0.13 meV per atom in nine of ten, but about one magnetic run in fifty ended in another state."}, "notes": ["A learned potential took the relaxation's first steps, and DFT finished it. No distortion of lower symmetry was looked for, except any that an order of spins or orbitals brings, so the crystal may be unstable against one.", "The hull is built from a list of measured and predicted phases of these elements, in the same method. Most of those were relaxed by a learned potential and then loosely by DFT, which in a few left the potential's cell as it was.", "The energies of the metals with a U, and of O₂, F₂ and Cl₂, each have a shift that is fitted to measured formation enthalpies.", "A label such as O1 counts that element's sites, in the structure's order.", "The formation energy is relative to fcc Ag, Cr's fitted energy, black P (measured enthalpies usually start from red P or else from white P, which lies higher) and O₂'s fitted energy.", "Our list of phases has no other structure of this formula, so none was compared.", "r²SCAN+U can choose the wrong magnetic order, or give one to a crystal that really has none.", "With a U, an order of the d orbitals can distort a crystal far more than it really does."], "caution": "Some of these results are doubtful; see the notes after them.", "values": {"formation_energy_eV_per_atom": -1.948, "energy_above_hull_meV_per_atom": 78, "band_gap_eV": 0.0, "states_at_fermi_level_per_eV_per_atom": 0.05, "unenhanced_sommerfeld_coefficient_mJ_per_K2_per_mol_of_atoms": 0.11, "density_g_per_cm3": 3.96, "volume_Å3_per_atom": 12.22, "magnetic_order": "ferrimagnetic", "kind_of_order_is_decided_in_this_method": true, "net_moment_μB_per_formula_unit": 1.01, "dimensions_of_bonding": 3, "is_polar": false, "nearest_neighbours_Å": {"P–O": 1.52, "Cr–O": 1.83, "Ag–O": 2.11}, "neighbours": {"Ag": "4 O (2 at 2.11 and 2 at 2.36 Å) [AgO₄ square, uneven bonds, angles 83 to 97°; 2 more O at 3.00 Å]", "Cr": "6 O (2 at 1.83, 2 at 1.89 and 2 at 2.00 Å) [CrO₆ octahedron, angles 86 to 94°]", "P": "4 O at 1.52 to 1.56 Å", "O1 and O4": "1 P at 1.53 to 1.54 Å and 1 Cr at 1.83 to 1.89 Å (P–O–Cr 134 to 154°)", "O2": "1 P at 1.56 Å, 1 Cr at 2.00 Å (P–O–Cr 122°) and 1 Ag at 2.36 Å", "O3": "1 P at 1.52 Å and 1 Ag at 2.11 Å (P–O–Ag 116°)"}, "shortest_distances_of_other_pairs_Å": {"Ag–Cr": 3.74}, "lowest_mixture_of_other_formulas": [{"formula": "AgCrP2O7", "space_group": "P2_1/c", "share_of_atoms": 0.917, "formation_energy_eV_per_atom": -2.21, "structure_is_by_analogy": true}, {"formula": "O2", "share_of_atoms": 0.083}], "energy_above_that_mixture_meV_per_atom": 78}, "structure": {"cell": {"a": 4.661, "b": 4.883, "c": 7.49, "alpha": 93.66, "beta": 98.76, "gamma": 118.18}, "sites": [["Ag", "1a", 0, 0, 0], ["Cr", "1b", 0, 0, 0.5], ["P", "2i", 0.217, 0.5823, 0.288], ["O", "2i", 0.0341, 0.7089, 0.6439], ["O", "2i", 0.0795, 0.8175, 0.2777], ["O", "2i", 0.27, 0.4856, 0.1049], ["O", "2i", 0.4516, 0.2506, 0.5703]], "relaxed_in": "r²SCAN+U (U = 1 eV on Cr)", "before_relaxation": {"source": "a calculated one from the Alexandria database", "space_group": "R-3", "cell": {"a": 4.763, "c": 22.307}, "sites": [["Ag", "3a", 0, 0, 0], ["Cr", "3b", 0, 0, 0.5], ["P", "6c", 0, 0, 0.2407], ["O", "6c", 0, 0, 0.3098], ["O", "18f", 0.0116, 0.3749, 0.8846]]}}, "notes_on_the_results": {"notes": ["The states at the Fermi level are averaged over about 0.1 eV. Its bands overlap so little that this average may be what gives it most of them, so they and the Sommerfeld coefficient are only rough.", "The crystal's relaxation moved far from the starting structure.", "The crystal's relaxation began in space group R-3 with 12 atoms in the primitive cell, and didn't keep that symmetry.", "Through its 4 O, Ag shares corners with 2 Cr and 4 P. Through its 6 O, Cr shares corners with 2 Ag and 6 P. Through its 4 O, P shares corners with 2 Ag and 3 Cr.", "Occupations of the d shells' natural orbitals, out of 1 for each spin, with U = 1 eV on Cr: Cr, majority 0.95 × 2, 0.51, 0.36, 0.33 and minority 0.31, 0.28, 0.18, 0.14, 0.13.", "The electrons with a U may settle in several states, and this is the lowest that a search found in this cell. The orbitals with a U have less symmetry than the starting structure, and the atoms were free to follow.", "Any gap is under 0.05 eV, as the valence and conduction bands touch or nearly do. They are at most 0.01 eV apart.", "The crystal comes out as a metal with its U, which suits insulators: a U favours moments, and an order of charges or orbitals that would open a gap can be missed."]}, "run_times": {"relaxation_and_ground_state": ["The learned potential PET-OMat, first guess at the structure, which DFT may not use (12 atoms): 10 s on 4 vCPUs (AMD EPYC).", "r²SCAN+U single point, 21 runs (12 atoms): from 10 s (196 k-points, light settings) to 30 s (75 k-points, spin-polarised) on 4 vCPUs (AMD EPYC), summing to 6.2 min.", "r²SCAN+U single point, 71 runs: from 9 s (12 atoms, 256 k-points, spin-polarised, light settings) to 4.3 min (48 atoms, 180 k-points, spin-polarised) on 16 vCPUs, summing to 42 min.", "r²SCAN+U search for the lowest filling of the orbitals, 3 runs (12 atoms, spin-polarised, light settings): from 9 s (25 k-points) to 18 s (18 k-points) on 4 vCPUs (AMD EPYC), summing to 38 s.", "r²SCAN+U relaxation, 27 runs: from 18 s (12 atoms, 320 k-points, 9 steps) to 15 min (48 atoms, 75 k-points, spin-polarised, 28 steps) on 16 vCPUs (AMD EPYC), summing to 53 min.", "r²SCAN+U single point with band energies, 4 runs (12 atoms, 660 k-points, spin-polarised): from 36 s (bands at 14 k-points) to 64 s (bands at 790 k-points) on 16 vCPUs (AMD EPYC), summing to 3.0 min.", "Together these used 26 vCPU-hours."]}}